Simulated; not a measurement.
{"subject": "GaAs with Tl on 3.12% of the Ga sites (6.9×10²⁰ cm⁻³)", "series": ["Dopants on 3.12% of the Ga sites of GaAs (6.9×10²⁰ cm⁻³)", "Tl on Ga in GaAs"], "host": {"name": "GaAs", "space_group": "F-43m", "conventional_vectors_ang": {"a": [5.668, 0.0, 0.0], "b": [0.0, 5.668, 0.0], "c": [0.0, 0.0, 5.668]}, "about": "Its lattice was relaxed beforehand in our DFT code, with r²SCAN.", "conduction_edge_at": "Γ", "valence_edge_at": "Γ"}, "cell": {"about": "One neutral dopant in a periodic cell with the undoped lattice, so the dopants form an ordered array, all of them substitutional, with no pairs, clusters or compensating defects. It doesn't show whether so much can be dissolved, or how much of it would be active in a real sample. In particular, one neutral dopant can't form a negative DX centre by taking another's electron.", "formula": "Ga31As32Tl", "nearest_dopants_apart_ang": 11.3, "vectors_ang": [[11.336, 0.0, 0.0], [0.0, 11.336, 0.0], [0.0, 0.0, 11.336]]}, "structure": {"method": "r²SCAN in VASP 6.6.1 (our patched build), on a k-mesh of 3×3×3, through Γ, with our own optimiser. PBEsol first relaxed 6 starts with no symmetry in a cell of 64 atoms: the dopant on its site, with its neighbours moved out or in, with a bond broken in either of two ways, and shaken. r²SCAN then relaxed the lowest few there, each with the symmetry that it nearly had, and the best once more with no symmetry and a bond stretched. A form with less symmetry is taken only if it's lower by about 0.03 eV. In r²SCAN, a dopant whose valence differs from the replaced atom's began with a moment, and unless one is given lost it, or was lower without it. A hybrid's own relaxation, which wasn't run, might trap a carrier that this leaves free.", "site": "Ga site, beside 4 As", "point_group": "-43m", "keeps_the_site's_symmetry": true, "dopant's_move_ang": 0.0, "bonds_ang": ["As 2.626", "As 2.626", "As 2.626", "As 2.626"], "the_replaced_atom's_bonds_ang": ["As 2.454", "As 2.454", "As 2.454", "As 2.454"], "atoms_near_the_dopant_ang": ["Tl 0.000 0.000 0.000", "As -1.516 1.516 -1.516", "As -1.516 -1.516 1.516", "As 1.516 1.516 1.516", "As 1.516 -1.516 -1.516", "Ga 0.001 2.863 2.863", "Ga -0.001 2.863 -2.863", "Ga -0.001 -2.863 2.863", "Ga 0.001 -2.863 -2.863", "Ga 2.863 0.001 2.863", "Ga 2.863 -0.001 -2.863", "Ga 2.863 2.863 0.001", "Ga 2.863 -2.863 -0.001", "Ga -2.863 -0.001 2.863", "Ga -2.863 0.001 -2.863", "Ga -2.863 2.863 -0.001", "Ga -2.863 -2.863 0.001"]}, "lattice_strain": {"method": "r²SCAN in VASP 6.6.1 (our patched build): the doped cell's stress, less the undoped cell's and corrected for the plane waves' cutoff and the forces left on its atoms, over the host's stiffness. This is the strain that would free the cell, to first order, averaged over the dopant's orientations. It includes the free carriers' own effect. The bands below are at the undoped lattice, and the gap's further change is the undoped host's under this strain, in r²SCAN.", "known_error": "Against measured lattices, for 17 dopants in Si, Ge, diamond, GaAs, GaSb and two oxides, the median error in the strain over the dopants' density was 0.25 Å³, or 9%, with every sign right, which passed our check. In those oxides, Nb's in SrTiO₃ was 1% too large, and Sn's in In₂O₃ 37% too small. It has no layered host.", "mean_linear_strain_percent": 0.313, "linear_strain_over_the_dopants'_density_ang3": 4.57, "gap's_further_change_eV": -0.075}, "bands": {"method": "Each method is a self-consistent run in VASP 6.6.1 (our patched build) on the structure above, with a Gaussian smearing of 0.08 eV and no spin–orbit coupling. Our own script unfolds its orbitals by projecting them on the host's Bloch states. A doped cell's band edge is where most of the weight of the host's edge state has gone, so the dopant's own states may lie in the gap beyond it. Where the dopant splits degenerate states, an edge or valley is the mean of those that fold onto one k-point of the cell. Changes are from the same cell with no dopant, and an edge's own shift is against the mean potential at the cores of the host's atoms beyond the dopant's neighbours. A share on an atom is that of the weight within all the atoms' spheres. Carriers count as free where over half of their orbital (or 35%, if that gives a whole number of them) lies on the host's few states nearest the edge, or nearly all on its nearest dozen, and the edge itself holds some. Two filled orbitals that share one such state evenly count as one. The plane waves reach 430 eV, with the PAW files As_GW, Ga_d_GW and Tl_d_GW. The array folds host states near the conduction edge onto each other, and the dopant's self-consistent potential mixes them. The scattering potential is the root-mean-square matrix element between those that first become nearly level, about 0.42 eV from the edge and 0.96 Å⁻¹ apart, times the cell's volume. Where a second band is nearly level at the same wavevector, the mean includes the element with it too, which may be zero by symmetry. In the Born approximation the rate of scattering between them goes as its square. It isn't a mobility, and says nothing of scattering between other states. It's left out where the dopant mixes them strongly with further levels.", "known_error": "For 11 isovalent dopants in tetrahedral hosts and In₂O₃, HSE06's change of gap, with the lattice free, always had the measured sign, and a median error of 0.02 eV, or 18% (15 to 34% in the meta-GGAs). It missed our check on the differences between one host's dopants. In our tests on F in ZnO and Al in Si, a cutoff of 620 eV with finer grids moved the meta-GGAs' change of gap, Fermi level and mass by at most 1%. For Al in 54 atoms of Si, a finer k-mesh moved HSE06's by 3%, 1% and under 1%. The array's shape matters. For 147 dopants in two shapes of cell, scaled to one concentration, r²SCAN's change of gap differed by a median of 0.012 eV (28% of it), and for one in ten by over 0.04 eV, or more than its own size. ", "HSE06, a screened hybrid": {"k_mesh": "2×2×2, shifted off Γ", "spin": "It was run without spin.", "outcome": "It gives no free carriers.", "undoped_gap_eV": 1.304, "gap_change_eV": -0.042, "conduction_edge": {"shift_eV": -0.009, "weight_kept_percent": 100, "on_the_dopant_percent": 1.9}, "valence_edge": {"shift_eV": 0.033, "weight_kept_percent": 98, "on_the_dopant_percent": 1.6}, "gap_between_the_cell's_filled_and_empty_bands_at_the_k_points_run_eV": 1.262, "next_valleys": [{"band": "conduction", "at": "L", "from_the_edge_when_undoped_eV": 0.411, "change_eV": 0.0}], "conduction_band_at_the_level_that_one_electron_for_each_dopant_would_reach": {"slope_over_the_undoped_band's": 1.0, "at_each_pair_of_k_points": [1.0, 1.0, 1.0, 1.0], "with_only_the_seven_nearest_put_down_to_the_array": 0.99, "with_the_array's_own_slowing": 0.99, "weight_kept_percent": 98, "on_the_dopant_percent": 3.2, "mostly_in_its_shell": "s", "on_the_replaced_atom_when_undoped_percent": 1.9}, "scattering_potential_for_electrons_eV_ang3": 10.0}, "r²SCAN, a meta-GGA": {"k_mesh": "6×6×6, shifted off Γ", "spin": "It was run without spin.", "outcome": "It gives no free carriers.", "gap_change_eV": -0.04, "conduction_edge": {"shift_eV": -0.008, "weight_kept_percent": 100, "on_the_dopant_percent": 1.8}, "valence_edge": {"shift_eV": 0.032, "weight_kept_percent": 98, "on_the_dopant_percent": 1.6}, "gap_between_the_cell's_filled_and_empty_bands_at_the_k_points_run_eV": 0.887, "next_valleys": [{"band": "conduction", "at": "L", "from_the_edge_when_undoped_eV": 0.409, "change_eV": 0.001}], "conduction_band_at_the_level_that_one_electron_for_each_dopant_would_reach": {"slope_over_the_undoped_band's": 1.0, "at_each_pair_of_k_points": [1.0, 1.0, 1.0, 1.0], "with_only_the_seven_nearest_put_down_to_the_array": 0.99, "with_the_array's_own_slowing": 0.99, "weight_kept_percent": 98, "on_the_dopant_percent": 3.2, "mostly_in_its_shell": "s", "on_the_replaced_atom_when_undoped_percent": 1.9}, "scattering_potential_for_electrons_eV_ang3": 12.0}, "TASK, a meta-GGA made for band gaps": {"k_mesh": "6×6×6, shifted off Γ", "spin": "It was run without spin.", "outcome": "It gives no free carriers.", "gap_change_eV": -0.065, "conduction_edge": {"shift_eV": -0.027, "weight_kept_percent": 99, "on_the_dopant_percent": 3.5}, "valence_edge": {"shift_eV": 0.038, "weight_kept_percent": 98, "on_the_dopant_percent": 1.6}, "gap_between_the_cell's_filled_and_empty_bands_at_the_k_points_run_eV": 1.485, "next_valleys": [{"band": "conduction", "at": "L", "from_the_edge_when_undoped_eV": 0.337, "change_eV": 0.002}], "conduction_band_at_the_level_that_one_electron_for_each_dopant_would_reach": {"slope_over_the_undoped_band's": 0.98, "at_each_pair_of_k_points": [0.97, 0.98, 0.98, 0.98], "with_only_the_seven_nearest_put_down_to_the_array": 0.97, "with_the_array's_own_slowing": 0.96, "weight_kept_percent": 92, "on_the_dopant_percent": 6.8, "mostly_in_its_shell": "s", "on_the_replaced_atom_when_undoped_percent": 1.9}, "scattering_potential_for_electrons_eV_ang3": 16.0}, "LAK, a meta-GGA made for gaps and bonding": {"k_mesh": "6×6×6, shifted off Γ", "spin": "It was run without spin.", "outcome": "It gives no free carriers.", "gap_change_eV": -0.055, "conduction_edge": {"shift_eV": -0.015, "weight_kept_percent": 100, "on_the_dopant_percent": 2.6}, "valence_edge": {"shift_eV": 0.039, "weight_kept_percent": 97, "on_the_dopant_percent": 1.8}, "gap_between_the_cell's_filled_and_empty_bands_at_the_k_points_run_eV": 1.359, "next_valleys": [{"band": "conduction", "at": "L", "from_the_edge_when_undoped_eV": 0.269, "change_eV": 0.003}], "conduction_band_at_the_level_that_one_electron_for_each_dopant_would_reach": {"slope_over_the_undoped_band's": 0.99, "at_each_pair_of_k_points": [0.99, 0.99, 0.99, 0.99], "with_only_the_seven_nearest_put_down_to_the_array": 0.99, "with_the_array's_own_slowing": 0.98, "weight_kept_percent": 97, "on_the_dopant_percent": 4.4, "mostly_in_its_shell": "s", "on_the_replaced_atom_when_undoped_percent": 1.9}, "scattering_potential_for_electrons_eV_ang3": 7.0}, "agreement": "The methods agree on the number of free carriers. At the undoped lattice the gap narrows in HSE06, r²SCAN, TASK and LAK."}, "run_times": ["PBEsol relaxation of a doped cell in VASP, 6 runs (64 atoms): 184 to 625 s each on 8 vCPUs (AMD EPYC, Intel Xeon).", "r²SCAN relaxation of a doped cell in VASP, 2 runs (64 atoms): 897 to 4,105 s each on 32 vCPUs (AMD EPYC, Intel Xeon).", "r²SCAN stress of the doped cell in VASP (64 atoms): 3,019 s on 32 vCPUs (Intel Xeon).", "r²SCAN stress of the undoped cell in VASP (64 atoms): 769 s on 32 vCPUs (AMD EPYC).", "r²SCAN bands of the doped cell in VASP (64 atoms): 1,573 s on 32 vCPUs (AMD EPYC).", "r²SCAN bands of the undoped cell in VASP (64 atoms): 1,124 s on 32 vCPUs (AMD EPYC).", "TASK bands of the doped cell in VASP (64 atoms): 1,435 s on 32 vCPUs (Intel Xeon).", "TASK bands of the undoped cell in VASP (64 atoms): 997 s on 32 vCPUs (AMD EPYC).", "LAK bands of the doped cell in VASP (64 atoms): 1,023 s on 32 vCPUs (Intel Xeon).", "LAK bands of the undoped cell in VASP (64 atoms): 998 s on 32 vCPUs (AMD EPYC).", "HSE06 bands of the doped cell in VASP (64 atoms): 9,700 s on 32 vCPUs (AMD EPYC).", "HSE06 bands of the undoped cell in VASP (64 atoms): 5,250 s on 32 vCPUs (Intel Xeon)."]}